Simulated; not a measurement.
{"formula": "La3NbO7", "space_group": "Pnma", "property": "phonon spectrum", "method": {"name": "harmonic phonons by finite displacements in r²SCAN", "program": "The DFT code for the forces and phonopy 4.13 for the interpolation, with our own scripts for the force constants and sums", "known_error": "In our tests of r²SCAN on insulators without moments, the highest optical frequency at Γ, without any longitudinal shift, was typically 1.3% from the measured one (91 crystals) and the entropy at 298 K 1.2% (62), with nine in ten within about 6 and 4%, but one soft polar mode was 30% too low."}, "notes": ["The force constants are from frozen waves at 8 distinct wavevectors, on a superlattice that is at least 15 Å across.", "The LO–TO splitting is from Born charges and ε∞ found by perturbation theory with r²SCAN.", "The sums over the modes are given whether or not the crystal survives to each temperature, and leave out anharmonicity and thermal expansion.", "An instability between the calculated wavevectors could be missed, as could a weak one to a uniform strain.", "The Debye temperature is that of a Debye spectrum with the same mean frequency, and can lie far from the usual one, which rests on the sound waves.", "The dispersion's lines are in the reciprocal axes of the conventional cell, and run from Γ up to the wave that doubles the primitive cell. A point with * is interpolated, which is least sure for the lowest branches, and can make a real mode imaginary. At ζ = 0 the longitudinal modes have their shift for that direction. Only the lowest and the highest modes are listed, and … stands for the rest.", "Wavevectors q are in the reciprocal axes of the conventional cell.", "The remaining notes are on the crystal's structure and ground state.", "In a wide-gap oxide of Ti, V, Nb, Ta, Mo or W, the gap in r²SCAN is typically 0 to 15% below the measured edge of absorption, by our tests."], "structure": {"cell": {"a": 7.763, "b": 11.172, "c": 7.681}, "sites": [["La", "4c", 0.0077, 0.25, 0.2191], ["La", "8d", 0.2491, 0.524, 0.0488], ["Nb", "4c", 0.506, 0.25, 0.752], ["O", "4c", 0.246, 0.25, 0.6804], ["O", "8d", 0.0332, 0.1291, 0.9472], ["O", "8d", 0.0399, 0.6189, 0.4108], ["O", "8d", 0.2534, 0.1187, 0.2745]], "relaxed_in": "r²SCAN", "starting_structure": "a measured one from the Crystallography Open Database"}, "values": {"has_imaginary_modes": false, "highest_frequency_cm-1": 821, "optical_frequencies_at_gamma_cm-1": [32, 74, 76, 77, 77, 79, 82, 83, 83, 85, 89, 89, 90, 92, 93, 101, 104, 108, 110, 112, 116, 122, 123, 123, 126, 132, 132, 133, 133, 138, 138, 139, 139, 151, 151, 161, 167, 170, 174, 178, 183, 185, 187, 198, 214, 217, 217, 220, 221, 224, 225, 229, 241, 243, 244, 244, 250, 254, 258, 261, 268, 268, 273, 276, 276, 278, 282, 282, 286, 295, 297, 302, 305, 312, 312, 320, 320, 324, 325, 331, 332, 340, 341, 345, 346, 348, 354, 358, 361, 372, 375, 381, 384, 384, 391, 401, 405, 414, 417, 419, 420, 420, 423, 430, 447, 459, 467, 470, 476, 489, 491, 495, 499, 505, 507, 520, 543, 555, 568, 570, 574, 592, 620, 621, 674, 707, 714, 817, 821], "frequencies_at_zone_boundary_cm-1": {"q = (1/2, 0, 1/2)": [31, 31, 44, 44, 50, 50, 59, 59, 88, 88, 88, 88, 94, 94, 94, 94, 99, 99, 102, 102, 103, 103, 123, 123, 130, 130, 134, 134, 135, 135, 135, 135, 160, 160, 161, 161, 178, 178, 179, 179, 179, 179, 187, 187, 190, 190, 193, 193, 194, 194, 201, 201, 238, 238, 238, 238, 246, 246, 250, 250, 262, 262, 262, 262, 282, 282, 286, 286, 288, 288, 290, 290, 299, 299, 305, 305, 316, 316, 319, 319, 325, 325, 338, 338, 339, 339, 347, 347, 354, 354, 359, 359, 361, 361, 374, 374, 397, 397, 401, 401, 417, 417, 423, 423, 432, 432, 436, 436, 462, 462, 489, 489, 500, 500, 508, 508, 536, 536, 549, 549, 561, 561, 595, 595, 617, 617, 628, 628, 780, 780, 783, 783], "q = (0, 1/2, 1/2)": [31, 31, 46, 46, 59, 59, 63, 63, 69, 69, 77, 77, 78, 78, 84, 84, 105, 105, 108, 108, 112, 112, 114, 114, 124, 124, 128, 128, 130, 130, 143, 143, 144, 144, 152, 152, 161, 161, 166, 166, 174, 174, 180, 180, 199, 199, 206, 206, 209, 209, 216, 216, 229, 229, 230, 230, 250, 250, 253, 253, 255, 255, 263, 263, 268, 268, 281, 281, 284, 284, 298, 298, 302, 302, 306, 306, 315, 315, 316, 316, 321, 321, 327, 327, 340, 340, 351, 351, 357, 357, 366, 366, 373, 373, 380, 380, 383, 383, 405, 405, 421, 421, 424, 424, 428, 428, 447, 447, 462, 462, 488, 488, 495, 495, 507, 507, 511, 511, 537, 537, 568, 568, 582, 582, 616, 616, 664, 664, 710, 710, 820, 820], "q = (1/2, 1/2, 1/2)": [33, 33, 33, 33, 62, 62, 62, 62, 88, 88, 88, 88, 92, 92, 92, 92, 102, 102, 102, 102, 118, 118, 118, 118, 128, 128, 128, 128, 135, 135, 135, 135, 162, 162, 162, 162, 174, 174, 174, 174, 183, 183, 183, 183, 193, 193, 193, 193, 199, 199, 199, 199, 235, 235, 235, 235, 252, 252, 252, 252, 265, 265, 265, 265, 279, 279, 279, 279, 292, 292, 292, 292, 305, 305, 305, 305, 313, 313, 313, 313, 331, 331, 331, 331, 344, 344, 344, 344, 352, 352, 352, 352, 375, 375, 375, 375, 394, 394, 394, 394, 422, 422, 422, 422, 433, 433, 433, 433, 478, 478, 478, 478, 495, 495, 495, 495, 541, 541, 541, 541, 584, 584, 584, 584, 623, 623, 623, 623, 781, 781, 781, 781], "q = (0, 0, 1/2)": [36, 36, 41, 41, 49, 49, 53, 53, 59, 59, 81, 81, 90, 90, 97, 97, 103, 103, 106, 106, 114, 114, 119, 119, 120, 120, 123, 123, 127, 127, 136, 136, 150, 150, 154, 154, 154, 154, 176, 176, 176, 176, 182, 182, 199, 199, 204, 204, 211, 211, 216, 216, 222, 222, 236, 236, 250, 250, 252, 252, 259, 259, 263, 263, 264, 264, 269, 269, 290, 290, 297, 297, 302, 302, 302, 302, 311, 311, 316, 316, 325, 325, 329, 329, 348, 348, 348, 348, 356, 356, 365, 365, 373, 373, 375, 375, 385, 385, 410, 410, 414, 414, 423, 423, 429, 429, 447, 447, 471, 471, 493, 493, 495, 495, 499, 499, 514, 514, 550, 550, 566, 566, 571, 571, 641, 641, 643, 643, 710, 710, 820, 820], "q = (0, 1/2, 0)": [41, 41, 52, 52, 64, 64, 75, 75, 83, 83, 83, 83, 91, 91, 95, 95, 96, 96, 103, 103, 112, 112, 118, 118, 120, 120, 121, 121, 129, 129, 132, 132, 140, 140, 140, 140, 144, 144, 153, 153, 155, 155, 197, 197, 205, 205, 209, 209, 210, 210, 219, 219, 225, 225, 235, 235, 245, 245, 245, 245, 256, 256, 269, 269, 278, 278, 279, 279, 284, 284, 289, 289, 304, 304, 311, 311, 315, 315, 319, 319, 321, 321, 323, 323, 338, 338, 352, 352, 357, 357, 374, 374, 382, 382, 385, 385, 388, 388, 397, 397, 418, 418, 424, 424, 439, 439, 446, 446, 463, 463, 469, 469, 485, 485, 504, 504, 514, 514, 533, 533, 568, 568, 585, 585, 621, 621, 677, 677, 710, 710, 819, 819], "q = (1/2, 0, 0)": [54, 54, 61, 61, 70, 70, 81, 81, 84, 84, 86, 86, 89, 89, 98, 98, 101, 101, 110, 110, 110, 110, 116, 116, 118, 118, 129, 129, 133, 133, 137, 137, 140, 140, 143, 143, 150, 150, 156, 156, 187, 187, 189, 189, 192, 192, 202, 202, 206, 206, 209, 209, 234, 234, 237, 237, 239, 239, 241, 241, 262, 262, 271, 271, 274, 274, 280, 280, 290, 290, 298, 298, 312, 312, 312, 312, 318, 318, 322, 322, 325, 325, 333, 333, 334, 334, 351, 351, 355, 355, 365, 365, 376, 376, 378, 378, 388, 388, 409, 409, 410, 410, 416, 416, 427, 427, 444, 444, 462, 462, 485, 485, 499, 499, 503, 503, 510, 510, 557, 557, 558, 558, 585, 585, 626, 626, 632, 632, 780, 780, 788, 788], "q = (1/2, 1/2, 0)": [56, 56, 56, 56, 74, 74, 74, 74, 84, 84, 84, 84, 88, 88, 88, 88, 108, 108, 108, 108, 118, 118, 118, 118, 125, 125, 125, 125, 138, 138, 138, 138, 146, 146, 146, 146, 148, 148, 148, 148, 187, 187, 187, 187, 196, 196, 196, 196, 207, 207, 207, 207, 234, 234, 234, 234, 243, 243, 243, 243, 268, 268, 268, 268, 279, 279, 279, 279, 296, 296, 296, 296, 302, 302, 302, 302, 318, 318, 318, 318, 332, 332, 332, 332, 343, 343, 343, 343, 367, 367, 367, 367, 379, 379, 379, 379, 385, 385, 385, 385, 421, 421, 421, 421, 433, 433, 433, 433, 473, 473, 473, 473, 494, 494, 494, 494, 536, 536, 536, 536, 579, 579, 579, 579, 629, 629, 629, 629, 783, 783, 783, 783]}, "dispersion_cm-1": {"(ζ, 0, 0)": {"ζ = 0": [0, 0, 0, 32, 74, 76, 77, 77, 79, 82, 83, 83, 85, 89, 89, 90, 92, "…", 685, 707, 714, 817, 821], "ζ = 1/4*": [31, 39, 47, 58, 66, 68, 73, 81, 83, 85, 86, 87, 89, 90, 92, "…", 659, 735, 745, 809, 814], "ζ = 1/2": [54, 54, 61, 61, 70, 70, 81, 81, 84, 84, 86, 86, 89, 89, 98, 98, 101, 101, 110, 110, 110, 110, 116, 116, 118, 118, 129, 129, 133, 133, "…", 585, 585, 626, 626, 632, 632, 780, 780, 788, 788]}, "(0, ζ, 0)": {"ζ = 0": [0, 0, 0, 32, 74, 76, 77, 77, 79, 82, 83, 85, 87, 89, 89, 90, 92, "…", 680, 707, 714, 817, 821], "ζ = 1/4*": [23, 28, 39, 46, 70, 72, 72, 76, 77, 81, 81, 85, 87, 90, 93, "…", 679, 708, 713, 817, 820], "ζ = 1/2": [41, 41, 52, 52, 64, 64, 75, 75, 83, 83, 83, 83, 91, 91, 95, 95, 96, 96, 103, 103, 112, 112, 118, 118, 120, 120, 121, 121, 129, 129, "…", 585, 585, 621, 621, 677, 677, 711, 711, 819, 819]}, "(0, 0, ζ)": {"ζ = 0": [0, 0, 0, 32, 74, 76, 77, 77, 79, 82, 83, 83, 85, 89, 89, 90, 92, "…", 674, 707, 714, 819, 821], "ζ = 1/4*": [26, 32, 32, 38, 56, 56, 61, 64, 65, 79, 83, 86, 86, 91, 91, 94, "…", 664, 708, 712, 819, 821], "ζ = 1/2": [36, 36, 41, 41, 49, 49, 53, 53, 59, 59, 81, 81, 90, 90, 97, 97, 103, 103, 106, 106, 114, 114, 119, 119, 120, 120, 123, 123, 127, 127, "…", 571, 571, 641, 641, 643, 643, 710, 710, 820, 820]}}, "density_of_states": {"bin_width_cm-1": 50, "percent_of_modes": [2, 10, 14, 9, 9, 11, 11, 9, 7, 5, 4, 3, 2, 1, 1, 1, 1]}, "mean_frequency_cm-1": 295, "mean_frequency_by_element_cm-1": {"La": 134, "Nb": 247, "O": 371}, "debye_temperature_of_the_mean_frequency_K": 566, "widest_gap_cm-1": 22, "branch_groups": [{"branches": 124, "range_cm-1": [0, 595], "kinetic_energy_percent": {"O": 62, "La": 29}}, {"branches": 4, "range_cm-1": [616, 685], "kinetic_energy_percent": {"O": 89}}, {"branches": 4, "range_cm-1": [707, 821], "kinetic_energy_percent": {"O": 98}}], "zero_point_energy_meV_per_atom": 54.9, "vibrational_free_energy_meV_per_atom": {"50 K": 55, "100 K": 52, "200 K": 40, "298 K": 20, "600 K": -82, "1000 K": -273}, "vibrational_entropy_J_per_K_mol_atoms": {"50 K": 2.2, "100 K": 6.9, "200 K": 16.3, "298 K": 23.9, "600 K": 39.5, "1000 K": 51.8}, "isochoric_heat_capacity_J_per_K_mol_atoms": {"50 K": 4.2, "100 K": 9.9, "200 K": 17.2, "298 K": 20.5, "600 K": 23.6, "1000 K": 24.4}, "isochoric_specific_heat_at_298_K_J_per_g_K": 0.363, "mean_on_site_force_constant_N_per_m": {"La": 190, "Nb": 445, "O": 154}, "rms_displacement_along_one_axis_at_298_K_Å": {"La": 0.08, "Nb": 0.069, "O": 0.108}, "rms_displacement_along_one_axis_at_0_K_Å": {"La": 0.034, "Nb": 0.033, "O": 0.062}, "rms_displacement_by_axis_at_298_K_Å": {"La": {"a": 0.072, "b": 0.073, "c": 0.093}, "Nb": {"a": 0.06, "b": 0.062, "c": 0.082}, "O": {"a": 0.087, "b": 0.103, "c": 0.13}}}, "ground_state": {"method": "r²SCAN", "program": "dft", "energy_above_hull_meV_per_atom": 0, "magnetic_order": "none"}, "notes_on_the_results": {"notes": ["The optical frequencies at Γ are without the shift of the longitudinal modes, which takes none above the highest.", "The zone's boundary is listed only where a wave doubles the cell. The softest mode there has 67% of its kinetic energy on La, 21% on O and 12% on Nb, and moves the atoms mostly along c."]}, "run_times": {"this_property": ["r²SCAN single point, 160 runs: from 25 s (44 atoms, 32 k-points) to 2.4 min (88 atoms, 16 k-points) on 16 vCPUs, summing to 3.0 h.", "r²SCAN DFPT permittivity and Born charges with their ground state (44 atoms, 18 k-points, further k-points of its own for the field's response): 80 s on 16 vCPUs (AMD EPYC).", "phonopy, phonon spectrum and thermal properties from given force constants (44 atoms): 19 s on 4 vCPUs (Intel Xeon).", "phonopy, phonon density of states from given force constants (44 atoms): 3 s on 4 vCPUs (Intel Xeon).", "phonopy, phonon dispersion from given force constants (44 atoms): 3 s on 4 vCPUs (Intel Xeon).", "Together these used 48 vCPU-hours."]}}